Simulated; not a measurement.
{"formula": "Y5Te", "space_group": "P4/mmm", "property": "orbital make-up of the electronic states", "method": {"name": "r²SCAN, with Löwdin's projections of the states", "program": "our DFT code", "known_error": "In our tests on 61 crystals, our DFT code and VASP agreed within 0.05 eV on a centre and 1 point on a share nine times in ten, but another choice of orbitals often changes a share by 10 to 60% of itself, and typically moves a centre by 0.1 eV, or by 0.3 for an early metal's d and 0.7 for a metal's p."}, "notes": ["Our DFT code projects the states on free atoms' orbitals, made orthogonal by Löwdin's method, and our own script averages over energy, so counts and shares are approximate.", "A shell's centre is the mean energy of the middle 80% of its filled states, over all its element's atoms, and its marks are the means around their 10% and 90% points. Its count includes its share of the bonds, so a formally empty shell has one too.", "Energies are from the Fermi level, and states are counted down to −17 eV. A shell may have gaps between its marks, so its centre is a mean and needn't be a level. Weight in a distant band can pull a mark far out, and the centre too.", "Densities of states are of both spins, and are converged to about 5%, except beside narrow peaks and in dips. Those at the Fermi level are averaged over about 0.1 eV, so beside a steep edge they take in its tail.", "The rest of the states lies in shells that aren't named, such as most elements' outer s, or in no orbital, as between the atoms. Most metals' empty p shells aren't projected on, so their neighbours' counts and shares take in part of that weight.", "The d shell of Y is wide enough to take in part of the neighbours' states, so its weight in the filled states and at the Fermi level can be too high.", "These states are calculated without spin–orbit coupling, which would split Te 5p.", "The remaining notes are on the crystal's structure and ground state.", "r²SCAN can give a metal moments that are too large, or that the real one lacks, and can choose the wrong order."], "structure": {"cell": {"a": 3.887, "c": 12.347}, "sites": [["Y", "1a", 0, 0, 0], ["Y", "2g", 0, 0, 0.3594], ["Y", "2h", 0.5, 0.5, 0.1818], ["Te", "1d", 0.5, 0.5, 0.5]], "relaxed_in": "r²SCAN", "starting_structure": "a calculated one from the Alexandria database"}, "values": {"filled_shells": {"Y 4d": {"electrons_per_atom": 2.1, "centre_eV": -1.2, "lower_mark_eV": -3.9, "upper_mark_eV": -0.3}, "Te 5s": {"electrons_per_atom": 1.6, "centre_eV": -12.65, "lower_mark_eV": -13.1, "upper_mark_eV": -11.3}, "Te 5p": {"electrons_per_atom": 4.5, "centre_eV": -4.38, "lower_mark_eV": -5.7, "upper_mark_eV": -2.6}}, "states_at_the_fermi_level_per_eV_per_atom": 0.82, "mean_states_per_eV_per_atom_in_ranges_from_the_fermi_level": {"−1.5 to 0 eV": 0.95, "−0.3 to 0 eV": 0.65, "0 to 0.3 eV": 0.91, "0 to 1.5 eV": 1.32}, "shares_at_the_fermi_level_percent": {"Y 4d": 84, "Te 5p": 2, "Te 5s": 1, "the rest": 14}, "states_at_the_fermi_level_per_eV_per_atom_of_its_element": {"Y 4d": 0.83, "Te 5s": 0.027, "Te 5p": 0.091}}, "ground_state": {"method": "r²SCAN", "program": "our DFT code", "energy_above_hull_meV_per_atom": 109, "magnetic_order": "antiferromagnetic"}, "notes_on_the_results": {"notes": ["Within 1.5 eV of the Fermi level the density of states, per eV and atom and averaged over about 0.1 eV, is highest (2.03) at +0.80 eV. Within 1.5 eV of the Fermi level it is lowest (0.59) at −0.20 eV."]}, "run_times": {"this_property": ["Our DFT code, r²SCAN single point with density of states (6 atoms, 243 k-points, 1,734-point k-mesh for the density of states, spin-polarised): 78 s on 16 vCPUs (Intel Xeon)."]}}